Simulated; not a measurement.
{"formula": "Rb3MnO4", "space_group": "C2", "property": "Bader charges", "method": {"name": "r²SCAN+U (U = 1.7 eV on Mn), with Bader's analysis of the density", "program": "our DFT code", "known_error": "In our tests on over 100 crystals, our DFT code's and VASP's mean charges of an element differed by 0.01 e in the median, and by about 0.3 e at most, in perchlorates, where our DFT code's match a calculation with all the electrons."}, "notes": ["A Bader charge is not an oxidation state: in a salt it's usually smaller, and in an alloy it also counts how the atoms share the space.", "Our own script averages the atoms' charges, and gives any maximum of the density on a bond between two like atoms of a non-metal or metalloid to those atoms.", "The remaining notes are on the crystal's structure and ground state.", "In our tests on oxides, the gap in r²SCAN with a U missed measured ones by 0.5 eV on average, and was about as often too wide as too narrow.", "r²SCAN+U can choose the wrong magnetic order, or give one to a crystal that really has none."], "caution": "The crystal's structure or ground state is in some doubt; see the notes after the results.", "structure": {"cell": {"a": 10.217, "b": 6.441, "c": 6.243, "beta": 125.93}, "sites": [["Rb", "2a", 0, 0, 0], ["Rb", "4c", 0.2407, 0.5032, 0.2496], ["Mn", "2b", 0, 0.4558, 0.5], ["O", "4c", 0.0319, 0.3008, 0.7462], ["O", "4c", 0.1657, 0.6032, 0.6125]], "relaxed_in": "r²SCAN+U (U = 1.7 eV on Mn)", "starting_structure": "a calculated one from the Open Quantum Materials Database"}, "values": {"mean_charges_e": {"Rb": 0.86, "Mn": 1.94, "O": -1.13}, "mean_basin_volumes_Å3": {"Rb": 27.6, "Mn": 8.0, "O": 18.9}}, "ground_state": {"method": "r²SCAN+U", "program": "our DFT code", "energy_above_hull_meV_per_atom": 56, "magnetic_order": "ferromagnetic", "kind_of_order_is_decided_in_this_method": false}, "notes_on_the_results": {"notes": ["The remaining notes are on the crystal's structure and ground state.", "The crystal lies 56 meV per atom above another structure of this formula, one built by analogy with a form of Rb₃CrO₄, in space group Pnma.", "The magnetic order is undecided, since the lowest states are too close to rank with confidence.", "The gap depends on the order: in r²SCAN+U and on the same k-points, another state, with opposed spins and no net moment, has a gap that is 0.12 eV wider."]}, "run_times": {"this_property": ["Our DFT code, r²SCAN+U single point with Bader charges (8 atoms, 6×6×6 k-mesh, spin-polarised): 71 s on 4 vCPUs (Intel Xeon)."]}}